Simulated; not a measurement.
{"formula": "PtAu6Zn", "space_group": "I4/mmm", "property": "orbital make-up of the electronic states", "method": {"name": "r²SCAN, with Löwdin's projections of the states", "program": "our DFT code", "known_error": "In our tests on 61 crystals, our DFT code and VASP agreed within 0.05 eV on a centre and 1 point on a share nine times in ten, but another choice of orbitals often changes a share by 10 to 60% of itself, and typically moves a centre by 0.1 eV, or by 0.3 for an early metal's d and 0.7 for a metal's p."}, "notes": ["Our DFT code projects the states on free atoms' orbitals, made orthogonal by Löwdin's method, and our own script averages over energy, so counts and shares are approximate.", "A shell's centre is the mean energy of the middle 80% of its filled states, over all its element's atoms, and its marks are the means around their 10% and 90% points. Its count includes its share of the bonds, so a formally empty shell has one too.", "In our tests against measurement (in arXiv:1505.05245 and arXiv:2007.11150), r²SCAN put the d states of Zn and Cd 1.6 to 3.2 eV too high.", "Energies are from the Fermi level, and states are counted down to −12 eV, or −17 for Zn 3d. A shell may have gaps between its marks, so its centre is a mean and needn't be a level. Weight in a distant band can pull a mark far out, and the centre too.", "Densities of states are of both spins, and are converged to about 5%, except beside narrow peaks and in dips. Those at the Fermi level are averaged over about 0.1 eV, so beside a steep edge they take in its tail.", "These states are calculated without spin–orbit coupling, which would split Au 5d and Pt 5d."], "caution": "Some of these results are doubtful; see the notes after them.", "values": {"filled_shells": {"Pt 5d": {"electrons_per_atom": 9.3, "centre_eV": -2.73, "lower_mark_eV": -5.7, "upper_mark_eV": -1.1}, "Au 5d": {"electrons_per_atom": 9.8, "centre_eV": -4.37, "lower_mark_eV": -6.4, "upper_mark_eV": -2.2}, "Zn 3d": {"electrons_per_atom": 10.0, "centre_eV": -7.55, "lower_mark_eV": -7.8, "upper_mark_eV": -6.5}}, "states_at_the_fermi_level_per_eV_per_atom": 0.32, "mean_states_per_eV_per_atom_in_ranges_from_the_fermi_level": {"−1.5 to 0 eV": 0.44, "−0.3 to 0 eV": 0.34, "0 to 0.3 eV": 0.3, "0 to 1.5 eV": 0.25}, "shares_at_the_fermi_level_percent": {"Au 5d": 24, "Pt 5d": 12, "the rest": 64}, "states_at_the_fermi_level_per_eV_per_atom_of_its_element": {"Pt 5d": 0.32, "Au 5d": 0.1, "Zn 3d": 0.007}}, "structure": {"cell": {"a": 4.006, "c": 16.774}, "sites": [["Pt", "2a", 0, 0, 0], ["Au", "4e", 0, 0, 0.2447], ["Au", "8g", 0, 0.5, 0.119], ["Zn", "2b", 0, 0, 0.5]], "relaxed_in": "r²SCAN", "starting_structure": "a calculated one from the Alexandria database"}, "ground_state": {"method": "r²SCAN", "program": "our DFT code", "energy_above_hull_meV_per_atom": 66, "magnetic_order": "none"}, "notes_on_the_results": {"notes": ["Within 1.5 eV of the Fermi level the density of states, per eV and atom and averaged over about 0.1 eV, is highest (0.67) at the lower end of that range. Within 1.5 eV of the Fermi level it is lowest (0.18) at +1.15 eV.", "The rest of the states lies in shells that aren't named, such as most elements' outer s, or in no orbital, as between the atoms. At the Fermi level it is so large that the named shells are a poor description. Most metals' empty p shells aren't projected on, so their neighbours' counts and shares take in part of that weight."]}, "run_times": {"this_property": ["Our DFT code, r²SCAN single point with density of states (8 atoms, 9×9×9 k-mesh, 17×17×17 k-mesh for the density of states): 20 s on 16 vCPUs (AMD EPYC)."]}}